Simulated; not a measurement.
{"formula": "Ag5Au5Zn2", "space_group": "C2/m", "property": "relaxed structure and formation energy", "method": {"name": "r²SCAN", "program": "dft", "known_error": "On alloys and other crystals with few anions or none in our tests, it missed measured formation enthalpies by 0.05 eV per atom and volumes by 1.5% on average. Its competing phases and elements may have used any of our builds. Put on one zero, their energies agreed within 0.13 meV per atom in nine of ten, but about one magnetic run in fifty ended in another state."}, "notes": ["A learned potential took the relaxation's first steps, and DFT finished it. No distortion of lower symmetry was looked for, except any that an order of spins or orbitals brings, so the crystal may be unstable against one.", "The values with spin–orbit coupling rest on a further run, with no atom moved. All the others leave it out.", "The hull is built from a list of measured and predicted phases of these elements, in the same method. Most of those were relaxed by a learned potential and then loosely by DFT, which in a few left the potential's cell as it was.", "In our tests the cohesive energies of 22 transition metals missed by 0.4 eV per atom on average, and a compound carries its elements' errors in proportion.", "The states at the Fermi level are averaged over about 0.1 eV.", "A label such as Ag1 counts that element's sites, in the structure's order.", "The formation energy is relative to fcc Ag, fcc Au and hcp Zn.", "Our list of phases has no other structure of this formula, so none was compared."], "values": {"formation_energy_eV_per_atom": -0.105, "energy_above_hull_meV_per_atom": 22, "cohesive_energy_eV_per_atom": 2.97, "band_gap_eV": 0.0, "states_at_fermi_level_per_eV_per_atom": 0.26, "unenhanced_sommerfeld_coefficient_mJ_per_K2_per_mol_of_atoms": 0.61, "density_g_per_cm3": 13.59, "volume_Å3_per_atom": 16.85, "magnetic_order": "none", "formation_energy_with_spin_orbit_eV_per_atom": -0.106, "band_gap_with_spin_orbit_eV": 0.0, "states_at_fermi_level_with_spin_orbit_per_eV_per_atom": 0.26, "dimensions_of_bonding": 3, "is_polar": false, "nearest_neighbours_Å": {"Au–Zn": 2.7, "Ag–Ag": 2.8, "Au–Au": 2.85}, "neighbours": {"Ag1": "2 Ag at 2.80 Å, 6 Au (2 at 2.81 and 4 at 2.83 Å) and 4 Zn at 2.89 Å [cuboctahedron]", "Ag2": "3 Ag (1 at 2.80, 1 at 2.88 and 1 at 2.92 Å), 3 Zn (1 at 2.84 and 2 at 2.85 Å) and 6 Au (2 at 2.86, 2 at 2.90 and 2 at 2.95 Å) [cuboctahedron]", "Ag3": "4 Ag (1 at 2.88, 2 at 2.89 and 1 at 2.92 Å) and 8 Au at 2.89 to 3.00 Å [cuboctahedron]", "Au1": "4 Au (2 at 2.85 and 2 at 2.91 Å) and 8 Ag (4 at 2.90 and 4 at 2.96 Å) [cuboctahedron]", "Au2": "3 Zn (1 at 2.70 and 2 at 2.73 Å), 6 Ag at 2.81 to 3.00 Å and 3 Au (1 at 2.91 and 2 at 3.02 Å) [cuboctahedron]", "Au3": "2 Zn at 2.71 and 2.78 Å, 7 Ag (2 at 2.83, 3 at 2.89 and 2 at 2.95 Å) and 3 Au (1 at 2.85 and 2 at 3.02 Å) [cuboctahedron]", "Zn": "5 Au at 2.70 to 2.78 Å, 5 Ag (1 at 2.84, 2 at 2.85 and 2 at 2.89 Å) and 2 Zn at 3.04 Å [cuboctahedron]"}, "lowest_mixture_of_other_formulas": [{"formula": "AgAu2Zn", "space_group": "P4/mmm", "share_of_atoms": 0.667, "formation_energy_eV_per_atom": -0.162, "structure_is_by_analogy": true}, {"formula": "Ag3Au", "space_group": "Pm-3m", "share_of_atoms": 0.333, "formation_energy_eV_per_atom": -0.059, "structure_is_from": "the Materials Project"}], "energy_above_that_mixture_meV_per_atom": 22}, "structure": {"cell": {"a": 12.369, "b": 4.191, "c": 8.774, "beta": 117.24}, "sites": [["Ag", "2a", 0, 0, 0], ["Ag", "4i", 0.0871, 0, 0.7566], ["Ag", "4i", 0.1687, 0, 0.4978], ["Au", "2d", 0, 0.5, 0.5], ["Au", "4i", 0.2506, 0, 0.2268], ["Au", "4i", 0.4196, 0, 0.7571], ["Zn", "4i", 0.3377, 0, 0.9959]], "relaxed_in": "r²SCAN", "before_relaxation": {"source": "a calculated one from the Alexandria database", "space_group": "C2/m", "cell": {"a": 12.557, "b": 4.248, "c": 8.83, "beta": 117.53}, "sites": [["Ag", "2a", 0, 0, 0], ["Ag", "4i", 0.0882, 0, 0.7579], ["Ag", "4i", 0.168, 0, 0.4974], ["Au", "2d", 0, 0.5, 0.5], ["Au", "4i", 0.2507, 0, 0.2288], ["Au", "4i", 0.4194, 0, 0.7569], ["Zn", "4i", 0.3384, 0, 0.9966]]}}, "notes_on_the_results": {"notes": ["The relaxed crystal is itself among the listed phases, one from Alexandria.", "No lower state came from starting with parallel spins."]}, "run_times": {"relaxation_and_ground_state": ["The learned potential PET-MAD, first guess at the structure, which DFT may not use (12 atoms): 12 s on 4 vCPUs (AMD EPYC).", "r²SCAN single point, 5 runs (12 atoms): from 10 s (189 k-points, light settings) to 28 s (480 k-points) on 4 vCPUs, summing to 1.8 min.", "r²SCAN relaxation (12 atoms, 200 k-points, 5 steps): 4 s on one H100 GPU.", "r²SCAN relaxation (12 atoms, 480 k-points, 6 steps): 3.5 min on 4 vCPUs (Intel Xeon Platinum 8124M).", "r²SCAN single point with band energies (12 atoms, 240 k-points, bands at 320 k-points): 66 s on 4 vCPUs (Intel Xeon Platinum 8488C).", "r²SCAN single point with density of states (12 atoms, 108 k-points, 864-point k-mesh for the density of states): 23 s on 4 vCPUs (AMD EPYC).", "r²SCAN+SOC single point with density of states (12 atoms, 108 k-points, 864-point k-mesh for the density of states): 73 s on 16 vCPUs (AMD EPYC).", "Together these used 47 vCPU-minutes and 4 s of an H100."]}}